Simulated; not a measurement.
{"formula": "LiAgIn2I4", "space_group": "P2/m", "property": "orbital make-up of the electronic states", "method": {"name": "r²SCAN+rVV10, with Löwdin's projections of the states", "program": "our DFT code", "known_error": "In our tests on 61 crystals, our DFT code and VASP agreed within 0.05 eV on a centre and 1 point on a share nine times in ten, but another choice of orbitals often changes a share by 10 to 60% of itself, and typically moves a centre by 0.1 eV, or by 0.3 for an early metal's d and 0.7 for a metal's p."}, "notes": ["Our DFT code projects the states on free atoms' orbitals, made orthogonal by Löwdin's method, and our own script averages over energy, so counts and shares are approximate.", "A shell's centre is the mean energy of the middle 80% of its filled states, over all its element's atoms, and its marks are the means around their 10% and 90% points. Its count includes its share of the bonds, so a formally empty shell has one too.", "Energies are from the valence-band top, and states are counted down to −12 eV, or −17 for In 5s, In 5p and I 5p. A shell may have gaps between its marks, so its centre is a mean and needn't be a level. Weight in a distant band can pull a mark far out, and the centre too.", "The shares of the highest filled and the lowest empty state are means over any states that are degenerate with them. Those within 0.3 eV can differ, since a flatter band nearby can outweigh that state.", "The rest of the states lies in shells that aren't named, such as most elements' outer s, or in no orbital, as between the atoms. Most metals' empty p shells aren't projected on, so their neighbours' counts and shares take in part of that weight.", "These states are calculated without spin–orbit coupling, which would split I 5p and In 5p.", "The remaining notes are on the crystal's structure and ground state.", "r²SCAN+rVV10 puts Cu's and Ag's filled d levels too high, so such a compound's gap is typically 1 to 2 eV too narrow, and can close."], "values": {"filled_shells": {"Ag 4d": {"electrons_per_atom": 9.9, "centre_eV": -3.46, "lower_mark_eV": -4.2, "upper_mark_eV": -2.0}, "In 5s": {"electrons_per_atom": 1.9, "centre_eV": -3.38, "lower_mark_eV": -5.3, "upper_mark_eV": -0.6}, "In 5p": {"electrons_per_atom": 1.0, "centre_eV": null, "lower_mark_eV": null, "upper_mark_eV": -1.7}, "I 5p": {"electrons_per_atom": 5.4, "centre_eV": -2.79, "lower_mark_eV": -4.6, "upper_mark_eV": -1.1}}, "shares_within_0.3_eV_of_the_valence_band_top_percent": {"I 5p": 59, "In 5s": 30, "Ag 4d": 7, "In 5p": 1, "the rest": 2}, "shares_within_0.3_eV_of_the_conduction_band_bottom_percent": {"In 5p": 65, "I 5p": 13, "the rest": 21}, "shares_of_the_highest_filled_state_percent": {"I 5p": 64, "In 5s": 32, "Ag 4d": 2, "the rest": 1}, "shares_of_the_lowest_empty_state_percent": {"In 5p": 72, "I 5p": 14, "the rest": 14}}, "structure": {"cell": {"a": 7.674, "b": 4.42, "c": 8.303, "beta": 108.05}, "sites": [["Li", "1a", 0, 0, 0], ["Ag", "1e", 0.5, 0.5, 0], ["In", "1f", 0, 0.5, 0.5], ["In", "1g", 0.5, 0, 0.5], ["I", "2m", 0.2619, 0, 0.7901], ["I", "2n", 0.2331, 0.5, 0.2093]], "relaxed_in": "r²SCAN+rVV10", "starting_structure": "a calculated one from the Alexandria database"}, "ground_state": {"method": "r²SCAN+rVV10", "program": "our DFT code", "energy_above_hull_meV_per_atom": 79, "magnetic_order": "none"}, "notes_on_the_results": {"notes": ["Part of In 5p lies far down, among the s bands, which pull its lower mark down to −12.9 eV, and can pull its centre too, which comes out at −4.50 eV, so neither is given as a value."]}, "run_times": {"this_property": ["Our DFT code, r²SCAN+rVV10 single point with density of states (8 atoms, 96 k-points, 728-point k-mesh for the density of states): 21 s on 16 vCPUs (Intel Xeon)."]}}